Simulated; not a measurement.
{"formula": "Mn2Ru", "space_group": "Fd-3m", "property": "Bader charges", "method": {"name": "r²SCAN, with Bader's analysis of the density", "program": "our DFT code", "known_error": "In our tests on over 100 crystals, our DFT code's and VASP's mean charges of an element differed by 0.01 e in the median, and by about 0.3 e at most, in perchlorates, where our DFT code's match a calculation with all the electrons."}, "notes": ["A Bader charge is not an oxidation state: in a salt it's usually smaller, and in an alloy it also counts how the atoms share the space.", "Our own script averages the atoms' charges, and gives any maximum of the density on a bond between two like atoms of a non-metal or metalloid to those atoms.", "Electrons between the atoms, as in an electride, count as an atom's unless the density has a maximum there.", "The remaining notes are on the crystal's structure and ground state.", "r²SCAN can give a metal moments that are too large, or that the real one lacks, and can choose the wrong order.", "r²SCAN's large moments on Mn made several metals' volumes over 5% too large in our tests."], "caution": "The crystal's structure or ground state is in some doubt; see the notes after the results.", "structure": {"origin_choice": 2, "cell": {"a": 6.821}, "sites": [["Mn", "16c", 0, 0, 0], ["Ru", "8b", 0.375, 0.375, 0.375]], "relaxed_in": "r²SCAN", "starting_structure": "a calculated one from the Open Quantum Materials Database"}, "values": {"mean_charges_e": {"Mn": 0.25, "Ru": -0.5}, "mean_basin_volumes_Å3": {"Mn": 11.1, "Ru": 17.5}}, "ground_state": {"method": "r²SCAN", "program": "our DFT code", "energy_above_hull_meV_per_atom": 294, "magnetic_order": "antiferromagnetic"}, "notes_on_the_results": {"notes": ["The remaining notes are on the crystal's structure and ground state.", "Another structure of this formula, one from OQMD in space group P6_3/mmc, lies 72 meV per atom below the crystal.", "In its magnetic order, a distortion strains the crystal by up to 0.6% and shifts atoms by up to 0.06 Å, which is averaged out in the structure that is given."]}, "run_times": {"this_property": ["Our DFT code, r²SCAN single point with Bader charges (12 atoms, 500 k-points, spin-polarised): 28 s on 16 vCPUs (AMD EPYC)."]}}